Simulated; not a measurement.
{"defect": "a dangling bond on As, backed by one As, one Ga and one In", "passivant": "NH₂", "place": "1.3 Å into the In₀.₅Ga₀.₅As from interface 2, the lower As-terminated (001) face of In₀.₅Ga₀.₅As under Al₂O₃", "stack": "Al₂O₃ on As-terminated In₀.₅Ga₀.₅As(001)", "series": ["one dangling bond's passivants (at H108, a dangling bond on As, backed by one As, one Ga and one In) in a stack of Al₂O₃ on As-terminated In₀.₅Ga₀.₅As(001), by the passivant", "NH₂ on the dangling bonds in a stack of Al₂O₃ on As-terminated In₀.₅Ga₀.₅As(001)"], "model": "The clean cell has 247 atoms and is 11.8 × 11.7 Å in the plane. It repeats 20 Å of In₀.₅Ga₀.₅As and 12 Å of amorphous Al₂O₃, with no vacuum. The cell is a periodic stack of 20 Å of In₀.₅Ga₀.₅As(001), at its own r²SCAN lattice in the plane, and 12 Å of amorphous Al₂O₃, of about 3.2 g/cm³. The alloy is ordered, with In and Ga in alternate planes that are normal to the interface. The channel's two faces have 13 As–Al and 4 As–H bonds, and 4 As–As between their own atoms. The film has just enough oxygen to close every shell. The learned potentials NEP89 and PET-MAD melted the film and cooled it over about 110 ps, with restraints that kept the faces' chosen bonds, the layers and a small dipole, and kept it from crystallising. It was chosen from several such quenches for a clean gap and a weak field in the channel, in r²SCAN. r²SCAN made and undid 12 defects in it, to let it settle, and relaxed its atoms and its period. A real interface has many local structures, and this is only one model. Its faces' As was allowed to bond to the film's metal but not to O, which sets a large dipole. Seven As atoms there are threefold. In HSE06 the film's bands, and probably its defects' levels with them, lie 1.7 eV lower against the channel than on a cation-terminated (001) face, and the barrier for electrons is 1.1 eV in place of 2.8. Measured barriers are nearer the latter.", "method": "Plane-wave PAW DFT in our DFT code, with waves that fade out about a cutoff of 510 eV and end at 561, the one k-point (¼, ¼, ¼) and 0.01 eV of Gaussian smearing. The meta-GGA r²SCAN and the screened hybrid HSE06 each relaxed all the atoms, at a fixed lattice. The learned potential PET-MAD, which knows no charge, relaxed 11 starts of the bare defect and 64 with the passivant, and proposed their forms. Rough neutral single points, and then the relaxed states' orbitals, suggested which charges could be stable with the Fermi level between about -1.6 and 1.9 eV on HSE06's scale below. No charge past ±4 was tried, nor past ±2 in a cell that differs from the clean one only by an O atom or an added H. r²SCAN relaxed the likeliest forms, and any that were built by rule, with the charge +1, 0 or −1 when bare and +2, +1, 0, −1 or −2 with the passivant. In each charge that the passivated one held, it also relaxed any new form among the lowest two that another learned potential found from those forms and 32 or more distortions. For the passivated defect that search had two rounds, whose starts and forms are counted together, repeats included. The second had more and other distortions, and handed up to twice as many forms to r²SCAN. HSE06 relaxed the lowest of them, and further starts. Each charge's lowest state was then solved again with a free spin and a search for lower electronic states. A charge counts only if it stays at the defect, and its periodic images are removed by this study's own solution of Komsa and Pasquarello's model for layered dielectrics. The single points are only of the charges that HSE06 holds. So small a cell can't show a shallow level. A layer's band edges are calculated apart, in the same functional on a k-mesh, and lined up by the potential at its inner atoms. They are the bulk material's, and lack a thin layer's confinement, though a monolayer's are those of the lone sheet. A crystal's have r²SCAN's shift from spin–orbit coupling, which nothing else has, and a glass's lie in the tails of its bands. No energy has vibrations or temperature.", "known_errors": "Against 10 measured activation energies of H₂'s reaction with dangling bonds and of the H's loss, with zero-point terms, HSE06 was 0.35 eV off on average (16% of their size). That missed our marks, but beat predicting no change between like cases. The others' mean misses were: HISS 0.36 eV (17%), r²SCAN 0.39 eV (18%). At the Si and Ge of a channel, its barriers counted from H₂ in the gas were on average 0.33 eV too low (21%), and its energies to free an H atom 0.48 eV too high (18%). Some of the measured barriers count from H₂ dissolved in the oxide, which could move that first error by 0.1 eV (6%) either way. Those are all in Si, SiGe, SiC or SiO₂, and no other material's, passivant's or step's energy was checked. r²SCAN's anharmonic X–H stretches were on average 2.6% from 12 measured ones, some of them on free surfaces. That failed our check, as it did no better between like cases than predicting no change. Against 10 measured levels of dangling bonds at Si and SiC under SiO₂, HSE06 was 0.58 eV off on average (28% of the gap). That failed our check, as it did no better between like cases than predicting no change. On Si its +1/0 levels were on average 0.31 eV too low (28%), and its 0/−1 levels 0.13 eV too high (12%). On SiC those of a C adatom over a second-layer C, which may not be the measured centre, were 2.01 eV too high (62%). Against 46 measured levels of main-group defects in bulk crystals, placed in the middle of such stacks' channels, HSE06 gave a value for 43, and was 0.13 eV off on average (7% of the gap). That missed our marks, but beat predicting no change between like cases. Against 24 measured levels of transition metals placed likewise, HSE06 was 0.18 eV off on average (13% of the gap). That passed our check. Against 9 measured levels in insulators, which are less surely assigned, HSE06 gave a value for 7, and was 0.54 eV off on average (8% of the insulator's calculated gap), mostly too low. That missed our marks, but beat predicting no change between like cases. Against 36 measured valence offsets at insulators, HSE06 was 0.73 eV off on average (36% of their size), mostly too low. That missed our marks, but beat predicting no change between like cases. HSE06's isotropic hyperfine couplings were a median of 22% from 9 measured ones. That missed our marks, but beat predicting no change between like cases. This stack's HSE06 barrier for holes from In₀.₅Ga₀.₅As into amorphous Al₂O₃, as a mean over its interfaces, is 1.17 eV (44%) over one laboratory's measurement. This stack's HSE06 barrier for electrons from the valence edge of In₀.₅Ga₀.₅As into amorphous Al₂O₃, as a mean over its interfaces, is 1.76 eV (52%) under the median of 2 laboratories' measurements. A 4×4 k-mesh moved r²SCAN's formation energies of seven defects by up to 0.03 eV (about 1%) in a stack on Si that is 12 Å wide, and a Si vacancy's by 0.18 eV (about 5%) in one of 11 Å. The search for forms had one round unless the method says two, and it can miss a lower one, above all in a glass. After one round, a harder search put some charge over 0.1 eV lower in r²SCAN in 18 of 70 random defects, by 0.55 eV on average (19% of those formation energies) and up to 1.3. After two, a third round did so in 8 of 50 others, by 0.47 eV on average (23% of those formation energies) and up to 1.0. A state with fewer than two unpaired electrons had our DFT code's light search for lower electronic states, and its standard one lowered none of 180 such states. In 139 defects, VASP's r²SCAN levels on the same structures differed by 0.02 eV on average (0.8% of the first layer's HSE06 gap). In 73 cases drawn at random, a wider search from another seed found a passivated form over 0.1 eV lower in r²SCAN for 21, by up to 3.44 eV (74% of its binding energy). In 69 cases, VASP's r²SCAN binding energy on the same structures differed by 0.03 eV on average (0.5%).", "notes": ["The stack was built round an H atom at this site, so a larger passivant may have less room than one that was there as the insulator grew.", "In each charge the search preferred forms in which the passivant stays as a cap on that atom. One with other bonds can be lower.", "In HSE06 the passivant isn't only a cap, as it also bonds to other atoms: in charge 0, −1 and −2, Al182. Such a charge's energies aren't those of one bond.", "Where a charge has rebonded, that goes into its binding and reaction energies too.", "At a level outside the gap of In₀.₅Ga₀.₅As, one of the two charges would in time give its carrier to those bands. It stays at the defect here, since this thin cell's gap is wider or its own atoms hold it.", "Bare: In HSE06's charge +1 every held start rebonded, so that the defect left the site at which it was made, or spread into the glass. A level to a charge that stayed includes that rearrangement, which needn't be undone when the carrier returns.", "With the passivant: In HSE06's charge −1 and −2 every held start rebonded, so that the defect left the site at which it was made, or spread into the glass. A level to a charge that stayed includes that rearrangement, which needn't be undone when the carrier returns.", "With the passivant: In charge 0 it lies 0.1 Å into the In₀.₅Ga₀.₅As from interface 2, the lower As-terminated (001) face of In₀.₅Ga₀.₅As under Al₂O₃.", "With the passivant: In charge −1 it lies 0.1 Å into the In₀.₅Ga₀.₅As from interface 2, the lower As-terminated (001) face of In₀.₅Ga₀.₅As under Al₂O₃.", "With the passivant: In charge −2 it lies 0.1 Å into the In₀.₅Ga₀.₅As from interface 2, the lower As-terminated (001) face of In₀.₅Ga₀.₅As under Al₂O₃."], "conventions": "Edges, levels and orbitals count from each functional's own valence edge of In₀.₅Ga₀.₅As, where that layer comes nearest to the bare defect. A built-in field makes that edge vary with depth, which moves any energy that changes the charge. A binding energy is what it takes to remove the passivant, and a reaction energy is negative where passivation gives energy off. An energy at an edge or at mid-gap has the Fermi level there in In₀.₅Ga₀.₅As, and each defect in its lowest held charge. Atoms keep their numbers in the clean stack, added ones follow those, and z runs across the layers. Each near atom is at its periodic image nearest the defect, so a bond may cross the cell's edge. An IAO charge is an atom's charge in our DFT code's intrinsic atomic orbitals.", "band_edges_eV": {"HSE06": {"In₀.₅Ga₀.₅As": {"valence": 0.0, "conduction": 0.52}, "amorphous Al₂O₃": {"valence": -3.58, "conduction": 1.86}}, "HISS": {"In₀.₅Ga₀.₅As": {"valence": 0.0, "conduction": 0.84}, "amorphous Al₂O₃": {"valence": -4.18, "conduction": 2.33}}, "TASK": {"In₀.₅Ga₀.₅As": {"valence": 0.0, "conduction": 0.83}, "amorphous Al₂O₃": {"valence": -3.32, "conduction": 2.8}}, "r²SCAN": {"In₀.₅Ga₀.₅As": {"valence": 0.0, "conduction": 0.19}, "amorphous Al₂O₃": {"valence": -2.95, "conduction": 1.43}}, "G₀W₀ from HSE06, in the bulk crystal, on HSE06's scale, with no like correction to the defect's levels": {"known_error": "G₀W₀'s edges aren't shown to be better than the hybrids'. It has no vertex terms or vibrations, its gap of Si is 1.41 eV, or 26% over the 1.12 measured at room temperature, and a start from r²SCAN made seven crystals' gaps 6 to 15% narrower.", "In₀.₅Ga₀.₅As": {"valence": -0.53, "conduction": 0.14}}}, "binding_energy_eV": {"against a free NH₂ radical": {"with both in charge 0": {"HSE06": 2.91, "HISS": 2.9}, "with both in charge −1": {"HSE06": 1.96, "HISS": 1.99, "r²SCAN": 2.14}, "at the valence edge": {"HSE06": 2.74, "HISS": 2.85, "r²SCAN": 2.63}, "at mid-gap": {"HSE06": 2.48, "HISS": 2.44, "r²SCAN": 2.53}, "at the conduction edge": {"HSE06": 2.22, "HISS": 2.02, "r²SCAN": 2.44}}}, "reaction_energy_at_mid-gap_eV": {"exchanging atoms with N₂ molecules and H₂ molecules": {"HSE06": -1.0, "HISS": -1.09, "r²SCAN": -1.05}, "from NH₃, giving off 1/2 H₂": {"HSE06": 0.11, "HISS": 0.14, "r²SCAN": -0.06}}, "effect on the gap of In₀.₅Ga₀.₅As": {"bare, it has the charge −1 across the gap, as a fixed charge or an ionised acceptor; with the passivant, it is neutral across the gap": ["HSE06", "r²SCAN"], "bare, it has a deep level in the gap, with a charge that has rebonded; with the passivant, it is neutral across the gap": ["HISS"], "bare, it has the charge −1 across the gap, as a fixed charge or an ionised acceptor; with the passivant, it has a deep level in the gap, with a charge that has rebonded": ["TASK"]}, "lowest_held_charges_as_the_Fermi_level_rises_through_that_gap": {"bare": {"HSE06": ["−1"], "HISS": ["+1", "−1"], "TASK": ["−1"], "r²SCAN": ["−1"]}, "passivated": {"HSE06": ["0"], "HISS": ["0"], "TASK": ["0", "−2"], "r²SCAN": ["0"]}}, "charge_transition_levels_eV": {"bare": {"+1/0, which are never the lowest together in HSE06": {"HSE06": 0.0, "HISS": 0.05, "TASK": -0.36}, "+1/−1": {"HSE06": -0.08, "HISS": 0.01, "TASK": -0.38}, "0/−1, which are never the lowest together in HSE06": {"HSE06": -0.17, "HISS": -0.04, "TASK": -0.4}}, "passivated": {"0/−1, which are never the lowest together in HSE06": {"HSE06": 0.79, "HISS": 0.87, "TASK": 0.6, "r²SCAN": 0.49}, "0/−2": {"HSE06": 0.71, "HISS": 0.84, "TASK": 0.53, "r²SCAN": 0.45}, "−1/−2, which are never the lowest together in HSE06": {"HSE06": 0.64, "HISS": 0.81, "TASK": 0.46, "r²SCAN": 0.42}}}, "agreement_of_the_functionals": {"spread_of_the_binding_energy_at_mid-gap": "0.09 eV, or 4% of HSE06's binding energy", "all_give_the_reaction_with_the_elements_one_sign": true}, "bare_at_mid-gap_in_HSE06": [{"charge": "−1", "net_spin_moment_mu_B": 0, "atoms": [{"atom": "As8", "bonds_angstrom": {"Ga14": 2.493, "As7": 2.5, "In11": 2.626}, "bond_angles_degrees": [95.3, 101.2, 108.5], "iao_charge": -0.14, "iao_charge_in_the_clean_stack": 0.1}], "largest_move_of_a_host_atom_angstrom": {"within 5 Å": 0.44, "beyond": 0.08}, "included_correction_for_periodic_images_eV": 0.05}], "passivated_in_HSE06": [{"charge": "0", "net_spin_moment_mu_B": 0, "atoms": [{"atom": "N248", "bonds_angstrom": {"H249": 1.02, "H250": 1.033, "As8": 1.993, "Al182": 2.098}, "bond_angles_degrees": [97.2, 99.5, 103.7, 105.7, 107.1, 139.2], "iao_charge": -0.72}, {"atom": "H249", "bonds_angstrom": {"N248": 1.02}, "iao_charge": 0.31}, {"atom": "H250", "bonds_angstrom": {"N248": 1.033}, "iao_charge": 0.29}, {"atom": "As8", "bonds_angstrom": {"N248": 1.993, "As7": 2.524, "Ga14": 2.667, "In11": 2.686}, "bond_angles_degrees": [93.5, 99.2, 112.0, 112.3, 113.5, 122.4], "iao_charge": 0.32, "iao_charge_in_the_clean_stack": 0.1}], "new_bonds_angstrom": {"As8–N248": 1.99, "Al182–N248": 2.1, "N248–H249": 1.02, "N248–H250": 1.03}, "largest_move_of_a_host_atom_angstrom": {"within 5 Å": 0.4, "beyond": 0.18}, "included_correction_for_periodic_images_eV": -0.01, "near_atoms_angstrom": {"N248": [0.02, 0.16, -0.48], "H250": [0.77, 0.69, 0.01], "H249": [0.4, -0.78, -0.63], "As8": [-1.19, -0.07, 1.09], "Al182": [0.05, 1.14, -2.33], "In11": [0.71, -1.22, 2.6], "O241": [-1.6, 1.74, -1.95], "O156": [-0.15, -2.67, -1.81], "O167": [-2.16, -0.93, -2.24], "O159": [1.79, 1.61, -2.19], "O136": [0.66, -0.26, -3.36], "As1": [1.92, 2.71, 0.91], "As7": [-2.73, -2.04, 0.81], "Al111": [-2.07, -2.56, -1.6], "Al233": [-2.91, 0.61, -2.35], "As3": [1.59, -3.27, 1.12], "O131": [3.12, -1.03, -1.95], "Ga14": [-2.39, 1.99, 2.28], "Al173": [0.14, -1.96, -3.43], "Al124": [2.47, 0.1, -3.26], "Al118": [1.25, -3.74, -1.27], "Al130": [2.89, 2.74, -1.31], "As23": [-3.58, 0.33, 3.74]}}, {"charge": "−1", "net_spin_moment_mu_B": 1, "atoms": [{"atom": "N248", "bonds_angstrom": {"H249": 1.019, "H250": 1.04, "As8": 1.994, "Al182": 2.005}, "bond_angles_degrees": [103.4, 103.4, 104.0, 104.1, 107.7, 131.5], "iao_charge": -0.74}, {"atom": "H249", "bonds_angstrom": {"N248": 1.019}, "iao_charge": 0.31}, {"atom": "H250", "bonds_angstrom": {"N248": 1.04}, "iao_charge": 0.28}, {"atom": "As8", "bonds_angstrom": {"N248": 1.994, "Ga14": 2.546, "In11": 2.658}, "bond_angles_degrees": [92.4, 103.4, 116.5], "iao_charge": 0.16, "iao_charge_in_the_clean_stack": 0.1}, {"atom": "As7", "bonds_angstrom": {"Ga16": 2.464, "Al111": 2.577, "In15": 2.732}, "bond_angles_degrees": [107.6, 115.3, 137.1], "iao_charge": -0.21, "iao_charge_in_the_clean_stack": -0.18}], "new_bonds_angstrom": {"As8–N248": 1.99, "Al182–N248": 2.0, "N248–H249": 1.02, "N248–H250": 1.04}, "broken_bonds_angstrom": {"As7–As8": 3.13}, "largest_move_of_a_host_atom_angstrom": {"within 5 Å": 0.52, "beyond": 0.19}, "hirshfeld_spins": {"As7": 0.53, "As8": 0.12}, "hyperfine_couplings_MHz": [{"atom": "As8", "isotope": "As-75", "isotropic": 870.9, "principal_values": [826.6, 850.7, 935.4]}, {"atom": "As7", "isotope": "As-75", "isotropic": 172.8, "principal_values": [-12.0, -7.7, 538.2]}, {"atom": "Ga14", "isotope": "Ga-69", "isotropic": 203.3, "principal_values": [191.7, 193.3, 224.9]}, {"atom": "As22", "isotope": "As-75", "isotropic": 43.4, "principal_values": [35.9, 36.8, 57.5]}], "localised_orbitals": [{"eV": 1.08, "spin": "down", "filling": 0.0, "share_on_the_near_atoms": 0.53, "largest_shares": {"As7": 0.34, "As8": 0.08, "Ga14": 0.05}}], "included_correction_for_periodic_images_eV": 0.05}, {"charge": "−2", "net_spin_moment_mu_B": 0, "atoms": [{"atom": "N248", "bonds_angstrom": {"H249": 1.019, "H250": 1.04, "As8": 1.979, "Al182": 1.987}, "bond_angles_degrees": [103.7, 103.7, 105.6, 106.1, 107.3, 128.2], "iao_charge": -0.74}, {"atom": "H249", "bonds_angstrom": {"N248": 1.019}, "iao_charge": 0.31}, {"atom": "H250", "bonds_angstrom": {"N248": 1.04}, "iao_charge": 0.28}, {"atom": "As8", "bonds_angstrom": {"N248": 1.979, "Ga14": 2.512, "In11": 2.656}, "bond_angles_degrees": [92.2, 100.4, 114.8], "iao_charge": 0.14, "iao_charge_in_the_clean_stack": 0.1}, {"atom": "As7", "bonds_angstrom": {"Ga16": 2.402, "Al111": 2.554, "In15": 2.662}, "bond_angles_degrees": [104.0, 111.5, 127.5], "iao_charge": -0.39, "iao_charge_in_the_clean_stack": -0.18}], "new_bonds_angstrom": {"As8–N248": 1.98, "Al182–N248": 1.99, "N248–H249": 1.02, "N248–H250": 1.04}, "broken_bonds_angstrom": {"As7–As8": 3.79}, "largest_move_of_a_host_atom_angstrom": {"within 5 Å": 1.05, "beyond": 0.24}, "included_correction_for_periodic_images_eV": 0.19}], "hydrogen's_vibrations_in_r²SCAN": {"charge": "0", "stretches_with_only_that_bond's_atoms_moving_per_cm": [{"bond": "N248–H250", "length_angstrom": 1.033, "with_H": {"harmonic": 3178, "anharmonic_fundamental": 2938}, "with_D": {"harmonic": 2322, "anharmonic_fundamental": 2195}}]}, "higher_forms_with_the_passivant": {"charge 0": {"r²SCAN": [{"eV_higher": 0.81, "net_spin_moment_mu_B": 0, "new_bonds_angstrom": {"As8–N248": 1.87, "N248–H249": 1.02, "N248–H250": 1.03}}]}}, "charges_tried_and_not_held_with_the_passivant": {"r²SCAN": {"+2": "the charge or a change of bonds went elsewhere in the stack", "+1": "the charge or a change of bonds went elsewhere in the stack"}}, "run_times": ["r²SCAN relaxation in our DFT code, 5 runs (246 to 247 atoms): 157 to 378 s each on 16 vCPUs (AMD EPYC).", "search of the defect's forms with the learned potential PET-MAD, 3 runs (246 to 249 atoms): 114 to 550 s each on 16 vCPUs (AMD EPYC, Intel Xeon).", "r²SCAN single point with a search for lower states in our DFT code, 2 runs (246 to 247 atoms): 108 to 114 s each on 32 vCPUs (AMD EPYC).", "r²SCAN rough single points on the proposed forms in our DFT code, 3 runs (246 to 249 atoms): 63 to 182 s each on 16 vCPUs (AMD EPYC, Intel Xeon).", "HSE06 relaxation in our DFT code (247 atoms): 280 s on 32 vCPUs (AMD EPYC).", "HSE06 single point with a search for lower states in our DFT code, 3 runs (246 to 247 atoms): 51 to 54 s each on one H200.", "HSE06 relaxation in our DFT code, 2 runs (246 atoms): 22 to 32 s each on one H200.", "HSE06 relaxation in our DFT code, 4 runs (246 to 249 atoms): 26 to 45 s each on one H100.", "HSE06 single point with a search for lower states in our DFT code, 4 runs (246 to 249 atoms): 59 to 70 s each on one H100.", "HISS single point with a search for lower states in our DFT code, 4 runs (246 to 247 atoms): 68 to 86 s each on one H200.", "TASK single point with a search for lower states in our DFT code, 4 runs (246 to 247 atoms): 102 to 262 s each on 32 vCPUs (AMD EPYC).", "r²SCAN relaxation in our DFT code, 18 runs (249 atoms): 15 to 48 s each on one H100.", "relaxations with a learned potential, and not DFT, 6 runs (249 atoms): 9 to 24 s each on one shared H100.", "r²SCAN single point with a search for lower states in our DFT code, 3 runs (249 atoms): 18 to 19 s each on one H100.", "HISS single point with a search for lower states in our DFT code, 3 runs (249 atoms): 70 to 88 s each on one H100.", "TASK single point with a search for lower states in our DFT code, 3 runs (249 atoms): 17 to 19 s each on one H100.", "r²SCAN displacements of hydrogen in our DFT code (249 atoms): 600 s on 16 vCPUs (Intel Xeon 6975P-C)."]}